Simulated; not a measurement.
{"reaction": "Ta(NtBu)(NEtMe)3 + H2O → Ta(NtBu)(NEtMe)2(OH) + HNEtMe", "what": "Exchange of NEtMe in (tert-butylimido)tris(ethylmethylamido)tantalum (TBTEMT) with H2O, in the gas", "ligands": {"NtBu": "tert-butylimido", "NEtMe": "ethylmethylamido", "OH": "hydroxo"}, "about": "Each species is calculated as one uncharged molecule in vacuum, in its lowest form found, whatever its form in a real solid, liquid or vapour. Molecules are chosen to fill series, and some have never been made.", "series": ["Exchange of X in Ta(NtBu)X3 with H2O, in the gas", "Exchange of NEtMe in Ta(NtBu)(NEtMe)3 with a co-reactant, in the gas"], "method": {"program": "The DFT code, in Gaussian basis sets, with all electrons and scalar relativity (X2C).", "structures": "Shapes, conformers and spins were searched with the learned potential OrbMol-v2. The lowest few of each spin were then relaxed in PBE0-D3(BJ), which also gave the harmonic vibrations. That used x2c-TZVPPall on C and H, and the energies' basis on other atoms.", "energies": "Single points on those structures, each with a search for lower electronic states, in x2c-TZVPPall (quadruple zeta from K on) with added diffuse functions, and with no counterpoise correction. Open shells are unrestricted, and so is a singlet where that lowers it. Each species has the spin that is lowest in ωB97M-V, which is the main method. ωB97M(2) is a double hybrid.", "thermal_terms": "An ideal gas at 1 bar, of rigid rotors with PBE0-D3(BJ)'s unscaled harmonic vibrations. The entropy of modes under about 100 cm⁻¹ is damped by Grimme's formula. Only one conformer counts, so entropies and free energies of floppy molecules are rough. All the methods share these terms, and the spin–orbit shift.", "charges_and_bond_orders": "Intrinsic charges and spin populations come from the DFT code's own form of intrinsic atomic orbitals, and bond orders are Wiberg–Mayer indices in similar orbitals.", "spin_orbit_coupling": "Its shift is that of self-consistent two-component PBE0, in a triple-zeta basis with spin–orbit core potentials on heavy atoms. A light degenerate radical has its first-order lowering instead, and a free F, Cl or Br atom has its hydride's shift plus that lowering (an atom's from the DFT code's built-in PBE atom)."}, "check_against_measurements": "This reaction counts as unchecked, as the check had too few cases like it. On 30 measured exchange enthalpies (nearly all the mean, per ligand, of replacing all of a centre's halides, methyls or hydrides with HF or water), ωB97M-V is off by a mean of 5 kJ/mol (11%), and passes the marks that were set beforehand.", "check_of_the_search": "Of 139 random reactions that were searched again, with 2.5 times the effort and other random starts, 0 of 263 species and 2 of 32 saddles came out over 4 kJ/mol lower. The largest fall in a barrier was 41 kJ/mol (13%). The reaction enthalpies moved by a mean of 0.1 kJ/mol (0.04%). That leaves out 1 whose repeat hadn't ended.", "products_less_reactants": {"enthalpy_at_298_K_kJ_per_mol": {"ωB97M-V": -49.6, "PBE0-D3(BJ)": -46.5, "r²SCAN-D4": -52.6, "ωB97M(2)": -44.7}, "agreement": "The 4 values agree on its sign. They span 8 kJ/mol, or 16% of ωB97M-V's.", "its_parts_kJ_per_mol": {"ωB97M-V electronic energy": -52.4, "spin–orbit shift": 0.5, "PBE0-D3(BJ) zero-point energy": 6.6, "heating to 298 K": -4.2}, "PBE0-D3(BJ)_entropy_at_298_K_J_per_mol_K": 43, "ωB97M-V_Gibbs_energy_at_1_bar_kJ_per_mol": {"298 K": -62, "500 K": -73, "700 K": -84}, "D3(BJ)_dispersion's_part_of_PBE0's_value_kJ_per_mol": 22.6}, "barrier": {"path": "One step, in the reactant's spin, in which one molecule of the co-reactant binds to the centre, and passes a hydrogen to the leaving ligand's donor atom. No other mechanism was searched, and one may be faster. Any complex of the two reactants isn't calculated here. Where a Lewis acid meets a base such as NH3 or H2O, the barrier from their complex can be higher by 100 kJ/mol or more.", "search": "It's the lowest found in 48 tries with the learned potential OrbMol-v2, refined in PBE0-D3(BJ). Only the potential's own saddle, which lies close by, was followed downhill to both sides.", "check_against_measurements": "This kind of step is unchecked, as the check had no such case. A check on 9 measured activation energies (of β-hydride elimination from alkyls of B, Al and Ga, and of the decay of SiH4, Si2H6 and GeH4) missed its marks, as only 5 gave a saddle in PBE0. With ωB97M-V added for such saddles, 9 of the same cases give one, and ωB97M-V is off by a mean of 10 kJ/mol (6.3%), and most on Si2H6, whose saddle lies under its products. Its changes between like molecules are 83% off, and too few are clear for a verdict.", "notes": ["The saddle lies below the separate reactants, which first bind to each other."], "from_the_separate_reactants_to_the_saddle_without_tunnelling": {"enthalpy_at_298_K_kJ_per_mol": {"ωB97M-V": -8.6, "PBE0-D3(BJ)": -11.3, "r²SCAN-D4": -18.0, "ωB97M(2)": -8.9}, "agreement": "The 4 values agree on its sign. They span 9 kJ/mol, or 108% of ωB97M-V's.", "its_parts_kJ_per_mol": {"ωB97M-V electronic energy": -5.5, "spin–orbit shift": 0.5, "PBE0-D3(BJ) zero-point energy": 2.6, "heating to 298 K": -6.3}, "PBE0-D3(BJ)_entropy_at_298_K_J_per_mol_K": -167, "ωB97M-V_Gibbs_energy_at_1_bar_kJ_per_mol": {"298 K": 41, "500 K": 75, "700 K": 108}, "D3(BJ)_dispersion's_part_of_PBE0's_value_kJ_per_mol": -13.5}, "saddle_in_PBE0-D3(BJ)": {"imaginary_wavenumber_cm⁻¹": 408, "breaking": [{"bond": "O–H", "length_Å": 1.098, "order": 0.52}, {"bond": "Ta–N", "length_Å": 2.156, "order": 0.59}], "forming": [{"bond": "N–H", "length_Å": 1.431, "order": 0.31}, {"bond": "Ta–O", "length_Å": 2.317, "order": 0.29}], "moving_hydrogen's_intrinsic_charge_e": 0.35, "centre's_intrinsic_charge_e": 1.41, "atoms_Å": "Ta 0.000 0.000 0.000; C 4.027 -0.595 0.103; C 2.838 -1.104 0.919; C 2.793 -2.631 0.861; C 2.973 -0.649 2.372; N 1.627 -0.588 0.361; H 4.968 -0.990 0.493; H 4.072 0.495 0.135; H 3.927 -0.899 -0.940; H 3.706 -3.067 1.276; H 2.691 -2.967 -0.173; H 1.941 -3.004 1.433; H 3.902 -1.019 2.814; H 2.975 0.441 2.428; H 2.134 -1.019 2.963; C -1.407 3.426 1.498; C -1.002 2.762 0.191; N 0.205 1.959 0.270; C 1.395 2.745 0.469; H -1.567 2.675 2.271; H -0.645 4.123 1.848; H -2.333 3.989 1.366; H -0.885 3.527 -0.591; H -1.833 2.125 -0.137; H 1.387 3.280 1.427; H 2.270 2.098 0.457; H 1.513 3.499 -0.323; C -2.666 -2.403 1.959; C -2.613 -0.997 1.379; N -1.323 -0.352 1.481; C -0.951 -0.039 2.841; H -2.435 -2.410 3.026; H -3.663 -2.832 1.833; H -1.949 -3.048 1.449; H -2.905 -1.047 0.328; H -3.365 -0.372 1.885; H -0.729 -0.930 3.441; H -0.060 0.593 2.858; H -1.754 0.511 3.354; C 1.827 1.326 -2.947; C 1.059 0.016 -2.981; N -0.136 -0.024 -2.152; C -1.230 0.755 -2.701; H 2.679 1.286 -3.629; H 1.202 2.170 -3.246; H 2.203 1.520 -1.942; H 0.772 -0.210 -4.019; H 1.720 -0.790 -2.651; H -2.142 0.598 -2.115; H -1.032 1.833 -2.716; H -1.457 0.441 -3.728; O -0.925 -1.921 -0.906; H -0.579 -1.328 -1.764; H -0.372 -2.691 -0.762"}}, "rates": {"method": "Transition-state theory for this one path, with no tunnelling or recrossing, for a free precursor molecule in 100 Pa of the co-reactant. It's capped where the step or its reverse would outrun the collisions of hard spheres 5 Å across. Where the two bind by over about 90 kJ/mol, most of the precursor can be held as their complex, and reacts more slowly than this. It's the forward rate alone, in the high-pressure limit, so a small molecule at a reactor's pressure can be far slower, and a surface far faster. The rates aren't checked against measurements, and an error of 10 kJ/mol changes one 8-fold at 300 °C. The methods share their entropies, whose error can be tenfold too, and isn't in the spread.", "200 °C": {"log10_of_the_rate_per_s": {"ωB97M-V": 2.2, "PBE0-D3(BJ)": 2.5, "r²SCAN-D4": 3.3, "ωB97M(2)": 2.3}, "spread_across_methods_in_powers_of_ten": 1.0, "in_ωB97M-V": {"set_by": "the saddle", "ΔH_kJ_per_mol": -9, "log10_of_the_prefactor_of_exp(−ΔH/RT)_per_s": 1.2}}, "300 °C": {"log10_of_the_rate_per_s": {"ωB97M-V": 2.2, "PBE0-D3(BJ)": 2.4, "r²SCAN-D4": 3.0, "ωB97M(2)": 2.2}, "spread_across_methods_in_powers_of_ten": 0.9, "in_ωB97M-V": {"set_by": "the saddle", "ΔH_kJ_per_mol": -9, "log10_of_the_prefactor_of_exp(−ΔH/RT)_per_s": 1.4}}, "400 °C": {"log10_of_the_rate_per_s": {"ωB97M-V": 2.1, "PBE0-D3(BJ)": 2.3, "r²SCAN-D4": 2.8, "ωB97M(2)": 2.1}, "spread_across_methods_in_powers_of_ten": 0.7, "in_ωB97M-V": {"set_by": "the saddle", "ΔH_kJ_per_mol": -8, "log10_of_the_prefactor_of_exp(−ΔH/RT)_per_s": 1.5}}}, "species": [{"species": "Ta(NtBu)(NEtMe)3", "name": "(tert-butylimido)tris(ethylmethylamido)tantalum (TBTEMT)", "formula": "C13H33N4Ta", "spin": "singlet", "starts_relaxed": {"by the learned potential": 56, "by DFT, until clearly higher": 2}, "in_PBE0-D3(BJ)": {"bonds_to_the_centre": [{"ligand": "NtBu", "count": 1, "distances_Å": {"Ta–N": 1.775}, "bond_order": 2.0, "relaxed_force_constant_N_per_m": 711, "ligand's_intrinsic_charge_e": -0.44}, {"ligand": "NEtMe", "count": 1, "distances_Å": {"Ta–N": 2.015}, "bond_order": 0.87, "relaxed_force_constant_N_per_m": 311, "ligand's_intrinsic_charge_e": -0.36}, {"ligand": "NEtMe", "count": 1, "distances_Å": {"Ta–N": 1.978}, "bond_order": 1.0, "relaxed_force_constant_N_per_m": 348, "ligand's_intrinsic_charge_e": -0.27}, {"ligand": "NEtMe", "count": 1, "distances_Å": {"Ta–N": 1.993}, "bond_order": 0.94, "relaxed_force_constant_N_per_m": 338, "ligand's_intrinsic_charge_e": -0.32}], "angles_degrees": {"N–Ta–N": [107, 109, 110, 114]}, "centre's_charge_e": {"intrinsic": 1.39, "Bader": 2.55}, "dipole_moment_D": 1.58, "highest_filled_level_eV": -5.77, "orbital_gap_eV": 5.49, "zero_point_energy_kJ_per_mol": 1199.7, "entropy_at_298_K_J_per_mol_K": 725, "strongest_harmonic_infrared_bands_[cm⁻¹,km/mol]": [[1341, 380], [2976, 350], [2991, 112], [3049, 114], [3127, 244]], "atoms_Å": "Ta 0.000 0.000 0.000; C 2.880 -2.605 1.153; C 2.909 -1.216 0.513; C 3.595 -0.231 1.460; C 3.679 -1.281 -0.806; N 1.569 -0.789 0.261; H 3.892 -2.972 1.338; H 2.365 -3.311 0.500; H 2.347 -2.570 2.106; H 4.617 -0.546 1.684; H 3.039 -0.162 2.397; H 3.630 0.764 1.013; H 4.707 -1.614 -0.642; H 3.196 -1.977 -1.494; H 3.707 -0.299 -1.280; C 1.753 2.614 -0.994; C 0.924 2.952 0.227; N -0.049 1.935 0.562; C -0.935 2.397 1.608; H 2.304 1.681 -0.850; H 1.122 2.498 -1.877; H 2.480 3.404 -1.192; H 0.396 3.901 0.048; H 1.589 3.136 1.086; H -1.499 3.284 1.287; H -1.652 1.624 1.889; H -0.381 2.675 2.516; C -3.386 -1.788 -0.162; C -2.722 -0.724 0.698; N -1.342 -1.005 1.050; C -1.183 -2.097 1.979; H -3.441 -2.746 0.356; H -4.405 -1.491 -0.421; H -2.820 -1.929 -1.084; H -2.764 0.234 0.160; H -3.306 -0.564 1.617; H -1.538 -3.051 1.572; H -0.132 -2.214 2.231; H -1.743 -1.905 2.905; C 1.228 -0.237 -3.838; C 0.275 -0.989 -2.921; N -0.395 -0.149 -1.948; C -1.448 0.658 -2.523; H 1.693 -0.921 -4.551; H 0.716 0.538 -4.411; H 2.018 0.237 -3.253; H -0.480 -1.511 -3.528; H 0.831 -1.758 -2.382; H -1.910 1.295 -1.764; H -1.078 1.330 -3.307; H -2.239 0.036 -2.966"}}, {"species": "H2O", "name": "water", "formula": "H2O", "smiles": "O", "spin": "singlet"}, {"species": "Ta(NtBu)(NEtMe)2(OH)", "name": "(tert-butylimido)bis(ethylmethylamido)(hydroxo)tantalum", "formula": "C10H26N3OTa", "spin": "singlet", "starts_relaxed": {"by the learned potential": 48, "by DFT, until clearly higher": 2}, "in_PBE0-D3(BJ)": {"bonds_to_the_centre": [{"ligand": "NtBu", "count": 1, "distances_Å": {"Ta–N": 1.767}, "bond_order": 2.05, "relaxed_force_constant_N_per_m": 753, "ligand's_intrinsic_charge_e": -0.43}, {"ligand": "NEtMe", "count": 2, "distances_Å": {"Ta–N": 1.984}, "bond_order": 0.95, "relaxed_force_constant_N_per_m": 347, "ligand's_intrinsic_charge_e": -0.3}, {"ligand": "OH", "count": 1, "distances_Å": {"Ta–O": 1.927}, "bond_order": 0.88, "relaxed_force_constant_N_per_m": 348, "ligand's_intrinsic_charge_e": -0.43}], "angles_degrees": {"N–Ta–N": [106, 107, 110], "N–Ta–O": [109, 115]}, "centre's_charge_e": {"intrinsic": 1.46, "Bader": 2.61}, "dipole_moment_D": 0.55, "highest_filled_level_eV": -5.92, "orbital_gap_eV": 5.62, "zero_point_energy_kJ_per_mol": 945.2, "entropy_at_298_K_J_per_mol_K": 648, "strongest_harmonic_infrared_bands_[cm⁻¹,km/mol]": [[482, 123], [1347, 420], [2985, 321], [3128, 248], [3973, 145]], "atoms_Å": "Ta 0.000 0.000 0.000; C 1.448 -2.308 2.797; C 0.121 -1.551 2.789; C -1.036 -2.542 2.916; C 0.083 -0.569 3.960; N -0.009 -0.827 1.562; H 1.574 -2.871 3.725; H 2.281 -1.609 2.700; H 1.488 -3.008 1.960; H -1.022 -3.249 2.085; H -1.991 -2.013 2.902; H -0.966 -3.105 3.849; H -0.859 -0.018 3.961; H 0.177 -1.096 4.913; H 0.902 0.148 3.879; C -1.816 3.137 1.707; C -0.385 2.629 1.624; N -0.081 1.945 0.385; C 0.089 2.838 -0.742; H -2.517 2.303 1.626; H -2.042 3.848 0.910; H -1.991 3.643 2.659; H 0.311 3.471 1.752; H -0.201 1.937 2.447; H -0.826 3.388 -0.998; H 0.398 2.288 -1.637; H 0.878 3.575 -0.541; C -2.981 1.079 -2.247; C -1.857 0.054 -2.235; N -1.638 -0.583 -0.950; C -2.697 -1.478 -0.554; H -2.799 1.849 -1.495; H -3.946 0.618 -2.031; H -3.054 1.559 -3.225; H -2.047 -0.716 -2.998; H -0.927 0.546 -2.553; H -2.425 -1.986 0.368; H -2.878 -2.238 -1.327; H -3.646 -0.955 -0.381; O 1.539 -0.354 -1.105; H 2.315 -0.893 -0.969"}}, {"species": "HNEtMe", "name": "ethylmethylamine", "formula": "C3H9N", "smiles": "CCNC", "spin": "singlet"}], "run_times": ["search over shapes, conformers and spins, with the learned potential OrbMol-v2, 4 runs (3 to 51 atoms): 13 to 1,245 s each on 4 vCPUs (AMD EPYC).", "PBE0-D3(BJ) relaxations and vibrations, in the DFT code (51 atoms): 1,061 s on 32 vCPUs (AMD EPYC).", "single points in four functionals, with PBE0's charges and bond orders, in the DFT code, 2 runs (51 to 54 atoms): 357 to 372 s each on 32 vCPUs (AMD EPYC).", "PBE0-D3(BJ) relaxations and vibrations, in the DFT code, 2 runs (3 to 13 atoms): 7 to 25 s each on 4 vCPUs (AMD EPYC).", "single points in four functionals, with PBE0's charges and bond orders, in the DFT code, 2 runs (3 to 13 atoms): 13 to 39 s each on 4 vCPUs (AMD EPYC).", "PBE0-D3(BJ) relaxations and vibrations, in the DFT code (41 atoms): 864 s on 16 vCPUs (AMD EPYC).", "single points in four functionals, with PBE0's charges and bond orders, in the DFT code (41 atoms): 392 s on 16 vCPUs (AMD EPYC).", "PBE0 single points without and with spin–orbit coupling, in the DFT code, 3 runs (41 to 54 atoms): 34 to 80 s each on 16 vCPUs (AMD EPYC).", "PBE0 single points without and with spin–orbit coupling, in the DFT code, 2 runs (3 to 13 atoms): 3 to 6 s each on 4 vCPUs (AMD EPYC).", "search for the saddle point, with the learned potential OrbMol-v2 (54 atoms): 3,075 s on 4 vCPUs (AMD EPYC).", "PBE0-D3(BJ) saddle search and vibrations, in the DFT code (54 atoms): 713 s on 32 vCPUs (AMD EPYC)."]}